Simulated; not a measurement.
{"formula": "CaLaAuSn", "space_group": "F-43m", "property": "relaxed structure and formation energy", "method": {"name": "r²SCAN", "program": "dft", "known_error": "On alloys and other crystals with few anions or none in our tests, it missed measured formation enthalpies by 0.05 eV per atom and volumes by 1.5% on average. Its competing phases and elements may have used any of our builds. Put on one zero, their energies agreed within 0.13 meV per atom in nine of ten, but about one magnetic run in fifty ended in another state."}, "notes": ["A learned potential took the relaxation's first steps, and DFT finished it. No distortion of lower symmetry was looked for, except any that an order of spins or orbitals brings, so the crystal may be unstable against one.", "The values with spin–orbit coupling rest on a further run, with no atom moved. All the others leave it out.", "The hull is built from a list of measured and predicted phases of these elements, in the same method. Most of those were relaxed by a learned potential and then loosely by DFT, which in a few left the potential's cell as it was.", "In our tests the cohesive energies of 22 transition metals missed by 0.4 eV per atom on average, and a compound carries its elements' errors in proportion.", "Our list of phases has no other structure of this formula, so none was compared.", "r²SCAN puts grey tin, the reference for Sn, about 0.1 eV per atom too far below white tin, the metal (against the real difference in Mehl et al., arXiv:2010.07168). So a metal's formation energy can be about 0.1 eV too high for each Sn atom, as our fit to measured intermetallics also finds, with a wide scatter. That changes its energy above the hull only where elemental Sn is a competing phase."], "caution": "Some of these results are doubtful; see the notes after them.", "structure": {"cell": {"a": 7.637}, "sites": [["Ca", "4a", 0, 0, 0], ["La", "4b", 0.5, 0.5, 0.5], ["Au", "4c", 0.25, 0.25, 0.25], ["Sn", "4d", 0.75, 0.75, 0.75]], "relaxed_in": "r²SCAN", "before_relaxation": {"source": "a calculated one from the Alexandria database", "space_group": "F-43m", "cell": {"a": 7.649}, "sites": [["Ca", "4a", 0, 0, 0], ["La", "4b", 0.5, 0.5, 0.5], ["Au", "4c", 0.25, 0.25, 0.25], ["Sn", "4d", 0.75, 0.75, 0.75]]}}, "values": {"formation_energy_eV_per_atom": -0.861, "energy_above_hull_meV_per_atom": 37, "cohesive_energy_eV_per_atom": 4.03, "band_gap_eV": 0.0, "states_at_fermi_level_per_eV_per_atom": 0.14, "unenhanced_sommerfeld_coefficient_mJ_per_K2_per_mol_of_atoms": 0.33, "density_g_per_cm3": 7.38, "volume_Å3_per_atom": 27.83, "magnetic_order": "none", "formation_energy_with_spin_orbit_eV_per_atom": -0.856, "band_gap_with_spin_orbit_eV": 0.0, "states_at_fermi_level_with_spin_orbit_per_eV_per_atom": 0.14, "dimensions_of_bonding": 3, "is_polar": false, "nearest_neighbours_Å": {"Ca–Au": 3.31, "Ca–Sn": 3.31, "La–Au": 3.31}, "neighbours": {"Ca": "4 Au at 3.31 Å, 4 Sn at 3.31 Å and 6 La at 3.82 Å", "La": "4 Au at 3.31 Å, 4 Sn at 3.31 Å and 6 Ca at 3.82 Å", "Au": "4 Ca at 3.31 Å and 4 La at 3.31 Å", "Sn": "4 Ca at 3.31 Å and 4 La at 3.31 Å"}, "shortest_distances_of_other_pairs_Å": {"Au–Sn": 3.82}, "lowest_mixture_of_other_formulas": [{"formula": "Ca3La2Sn4", "space_group": "P2_1/c", "share_of_atoms": 0.45, "formation_energy_eV_per_atom": -0.892, "structure_is_by_analogy": true}, {"formula": "CaLaAu2", "space_group": "P2_1/m", "share_of_atoms": 0.4, "formation_energy_eV_per_atom": -0.883, "structure_is_by_analogy": true}, {"formula": "LaAuSn", "space_group": "P6_3mc", "share_of_atoms": 0.15, "formation_energy_eV_per_atom": -0.956, "structure_is_from": "the Materials Project"}], "energy_above_that_mixture_meV_per_atom": 37}, "notes_on_the_results": {"notes": ["The states at the Fermi level are averaged over about 0.1 eV. Its bands overlap so little that this average may be what gives it most of them, so they and the Sommerfeld coefficient are only rough.", "The formation energy is relative to fcc Ca, double hcp La, fcc Au and grey Sn.", "No lower state came from starting with parallel spins.", "It has no gap, as the valence and conduction bands overlap, by at least 0.09 eV.", "With spin–orbit coupling it has no gap, as the valence and conduction bands overlap by at least 0.12 eV. Without it there is none, as they overlap by at least 0.09 eV. The two overlaps come from different k-points, so a change in them needn't all be the coupling's.", "Its bands, in r²SCAN, touch or overlap only slightly, and that functional can close a real gap."]}, "run_times": {"relaxation_and_ground_state": ["The learned potential PET-MAD, first guess at the structure, which DFT may not use (4 atoms): 12 s on 4 vCPUs (AMD EPYC).", "r²SCAN single point, 4 runs (4 atoms): from 4 s (7×7×7 k-mesh, spin-polarised, light settings) to 7 s (5×5×5 k-mesh, spin-polarised) on 4 vCPUs (AMD EPYC), summing to 22 s.", "r²SCAN relaxation, 2 runs (4 atoms): 10 s (7×7×7 k-mesh, 4 steps) and 15 s (2,000 k-points, 3 steps) on 4 vCPUs (AMD EPYC).", "r²SCAN single point with band energies, 3 runs (4 atoms, 432 k-points): from 7 s (bands at 18 k-points) to 19 s (bands at 233 k-points) on 4 vCPUs (AMD EPYC), summing to 37 s.", "r²SCAN single point with density of states (4 atoms, 11×11×11 k-mesh): 12 s on 4 vCPUs (AMD EPYC).", "r²SCAN+SOC single point with density of states (4 atoms, 11×11×11 k-mesh): 11 s on 16 vCPUs (AMD EPYC).", "r²SCAN+SOC single point with band energies (4 atoms, 11×11×11 k-mesh, bands at 9 k-points): 10 s on 16 vCPUs (AMD EPYC).", "Together these used 13 vCPU-minutes."]}}